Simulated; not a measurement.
{"film": "amorphous In–Ga–Zn oxide (In:Ga:Zn = 4:2:3)", "defect": "one added H", "method": "Plane-wave PAW DFT in VASP 6.6.1, with the potentials In_d, Ga_d_GW, Zn, O and H, at 450 eV, in a periodic amorphous cell of about 72 metal atoms, made self-consistent at the one k-point (¼, ¼, ¼). Each run begins with a rough one in PBEsol, which in a charged cell gives a BRMIX warning, as it starts from neutral atoms. Every run is a single point at a structure that r²SCAN relaxed in our DFT code, in a cell that a learned potential had quenched. A defect's structure is a minimum from a search about one site. It needn't be the lowest there, nor its charge the stable one. The cell has one defect for about 100 O, and a uniform background cancels any charge. Its O are matched to the perfect film's by the least movement, which also names any vacant site, and a distance from the defect is from the nearest of that site and its H. r²SCAN and LAK are meta-GGAs, and HSE06 is a screened hybrid. A quadrupole coupling, as NMR sees it, is C_Q = eQV_zz/h, where V_zz is the largest principal value in size of the electric field gradient at the nucleus, with the atoms at rest and no spin. η is that tensor's asymmetry, from 0 to 1, and near 1 the sign of C_Q means little. Q is 2.85783 for ²H, −25.58 for ¹⁷O, 772 for ¹¹⁵In, 107 for ⁷¹Ga and 122 for ⁶⁷Zn, in mb (Pyykkö, Mol. Phys. 116, 1328, 2018), the last good to 8%. The cores are frozen, so their polarisation is left out. The atoms described are any H, any hydroxyl's O, the nearest metal to any H on metal and, where electrons are trapped, the nearby metal or pair of metals whose spheres gain most s electrons in r²SCAN. Beside an H, those must also match the metals that hold the electrons in our DFT code. If that leaves no O or no metal, the most changed one is added, which is that within 4 Å whose 1s level the defect moves most, up or down. In, Ga and Zn count as bonded to O within 2.65, 2.35 and 2.5 Å, and to H within 2.45, 2.2 and 2.25, and H to O within 1.3.", "film's_making": "The film is modelled by 6 cubic, periodic and stoichiometric cells of 168 atoms, with no surface and no hydrogen of their own. A learned potential cooled each from a melt, at 10 K/ps from 1,900 to 700 K, at no pressure. 2 more of this film's cells were dropped for beginning to crystallise. r²SCAN relaxed the cells to zero pressure, though a cube keeps a shear stress of about 1 GPa, and aged them: it put a vacancy (neutral, and +2) or a proton at each O, or a hydride beside each metal atom, relaxed, undid that and relaxed again, and kept any form that was over 0.04 eV lower with no O–O or metal–metal bond. A wider search can still find lower ones. A sputtered or ALD film isn't made so, and its structure may differ.", "known_errors": "Against PySCF's r²SCAN with all electrons in 11 small molecules, the gradients at In, Ga and Zn were on average 10 to 12% too small with the usual potentials, and 2 to 4% with semicore ones, which free the next s and p shells. With either they were about 4% too small at O, and 3% too large at H. In four cells of amorphous InGaZnO₄, semicore potentials raised In's by 10%, Ga's by 9% and Zn's by 4%. No value here is corrected for that. In five defects' cells with the usual potentials, a cutoff of 600 eV or four k-points moved an element's in r²SCAN by under 1% on average. No larger cell was tried, and no second code has repeated a film.", "lab_check": "Against seven measured couplings of Zn, Ga and O in crystalline oxides and hydroxides, r²SCAN's median miss was 20%, which misses our bar of 15%, LAK's 20% and HSE06's 18%. r²SCAN's were 20 to 26% too small at three Ga, 43% at the one Zn, and up to 17% too large at three O. With semicore potentials, which we tried afterwards, its median miss was 18%. We found none at In or H, or in a film.", "series": "Quadrupole couplings: added H atoms in amorphous In–Ga–Zn oxide (In:Ga:Zn = 4:2:3)", "cell": {"name": "cell 1, site 87", "atoms_with_no_defect": "In32 Ga16 Zn24 O96", "side_Å": 12.83, "film's_density_g/cm³": 6.04}, "charge": "+1", "hydrogen_is": "a hydroxyl", "atoms_within_4_Å_of_the_defect_or_described_below,_by_their_numbers_in_this_cell,_xyz_in_Å": "H 168: 0.00 0.00 0.00; O 84: 0.20 -0.77 0.63; O 131: -0.46 1.30 -0.91; Ga 47: -1.52 -1.63 0.77; O 87: -2.36 -0.80 -0.68; In 16: 1.27 0.34 2.31; Ga 36: -2.38 1.04 -0.93; In 21: 1.61 -1.49 -1.73; In 17: -0.47 2.69 0.75; O 134: 1.52 2.12 1.18; O 147: -0.33 -1.81 -2.33; O 101: 2.53 0.46 -1.59; O 117: -0.64 1.43 2.62; In 23: 1.08 1.98 -2.22; O 73: -2.52 1.95 0.64; Zn 63: -2.51 0.73 2.31; O 86: -2.55 -1.21 2.20; O 163: -1.29 -3.38 0.32; In 28: -1.30 -0.32 -3.40; O 154: 3.26 -0.34 1.64; Zn 59: 3.72 0.54 0.02; O 152: 0.50 0.71 -3.84; O 77: 1.17 -3.69 -0.88; Zn 67: -0.64 -3.55 -1.69", "nuclei": [{"nucleus": "²H of atom 168", "is": "a hydroxyl's H", "neighbours_(and_how_many_O_each_metal_has)": "nearest O at 1.010 and 1.66 Å; its O has Ga at 1.93 Å (4 O), In at 2.28 Å (6 O)", "C_Q_MHz": {"r²SCAN": 0.171, "LAK": 0.168, "HSE06": 0.171}, "η": {"r²SCAN": 0.05, "LAK": 0.05, "HSE06": 0.05}}, {"nucleus": "¹⁷O of atom 84", "is": "a hydroxyl's O", "neighbours_(and_how_many_O_each_metal_has)": "Ga at 1.93 Å (4 O), In at 2.28 Å (6 O); H at 1.010 Å", "from_the_defect_Å": 1.01, "in_the_perfect_film": "Ga at 1.87 Å (4 O), In at 2.22 Å (6 O), In at 2.32 Å (6 O)", "moved_from_there_Å": 0.46, "in_the_perfect_film_in_r²SCAN": {"C_Q_MHz": 5.04, "η": 0.47}, "C_Q_MHz": {"r²SCAN": -4.02, "LAK": -4.28, "HSE06": 4.06}, "η": {"r²SCAN": 0.96, "LAK": 0.85, "HSE06": 0.99}}, {"nucleus": "¹¹⁵In of atom 23", "is": "the most changed metal within 4 Å", "neighbours": "O at 2.13, 2.14, 2.18, 2.20, 2.20 and 2.26 Å; nearest metal Ga at 3.04 Å", "from_the_defect_Å": 3.17, "in_the_perfect_film": "O at 2.09, 2.14, 2.15, 2.19, 2.19 and 2.26 Å; nearest metal Ga at 3.00 Å", "moved_from_there_Å": 0.05, "in_the_perfect_film_in_r²SCAN": {"C_Q_MHz": -66, "η": 0.72}, "C_Q_MHz": {"r²SCAN": -40, "LAK": -39, "HSE06": -42}, "η": {"r²SCAN": 0.9, "LAK": 0.96, "HSE06": 0.87}}], "other_atoms_within_4_Å": {"columns": "the atom (and its neighbours), its distance from the defect in Å, C_Q in MHz in the perfect film in r²SCAN, the same here in r²SCAN, LAK and HSE06, and η here in r²SCAN", "rows": ["O 131 (In2Ga) 1.66 4.26 2.35 2.13 2.58 0.92", "Ga 47 (4 O) 2.36 -14.0 -18.1 -18.2 -19.0 0.85", "O 87 (InGa2) 2.59 5.78 5.97 5.65 6.15 0.14", "In 16 (6 O) 2.66 -119 -145 -144 -153 0.61", "Ga 36 (5 O) 2.76 -18.2 -21.1 -21.2 -22.0 0.52", "In 21 (5 O, was 6 O) 2.79 -233 -308 -305 -326 0.60", "In 17 (6 O) 2.83 183 -145 -145 -153 0.82", "O 134 (In2Ga) 2.86 4.91 4.76 4.43 5.01 0.36", "O 147 (In2Zn) 2.97 6.14 6.05 5.68 6.25 0.03", "O 101 (In2Zn2) 3.03 2.80 -2.65 -2.56 -2.78 0.84", "O 117 (In3Zn) 3.06 2.57 2.16 2.01 2.21 0.45", "O 73 (InGaZn2) 3.26 -2.00 -2.19 -2.11 -2.25 0.56", "Zn 63 (4 O) 3.49 24.1 24.0 24.6 24.8 0.57", "O 86 (InGaZn) 3.57 5.84 5.60 5.25 5.79 0.50", "O 163 (In2GaZn) 3.63 3.14 3.68 3.52 3.82 0.66", "In 28 (5 O) 3.66 115 103 102 108 0.76", "O 154 (In3Zn) 3.67 -2.53 -2.27 -2.10 -2.32 0.27", "Zn 59 (4 O) 3.76 -20.6 -22.1 -22.5 -22.9 0.76", "O 152 (In3Zn) 3.93 -2.12 -2.01 -1.95 -2.03 0.76", "O 77 (In2Zn2) 3.97 2.12 2.50 2.50 2.52 0.37", "Zn 67 (4 O) 3.99 -25.2 -29.5 -29.6 -31.6 0.84"]}, "run_times": ["r²SCAN ground state, with core levels and field gradients, in VASP, 2 runs (168 to 169 atoms): 425 to 617 s each on 16 vCPUs (Intel Xeon).", "LAK ground state, with core levels and field gradients, in VASP (169 atoms): 715 s on 16 vCPUs (Intel Xeon).", "HSE06 ground state, with core levels and field gradients, in VASP (169 atoms): 3,367 s on 16 vCPUs (AMD EPYC)."]}